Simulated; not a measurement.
{"formula": "BaCaAu2Zn2", "space_group": "P-3m1", "property": "optical response and colour of a metal", "method": {"name": "r²SCAN", "program": "dft", "known_error": "In our tests on 21 metals, its reflectance near 633 nm missed the measured one by 4 percentage points in the median, but by 19 to 28 in copper, TiN and AuAl₂, and in an earlier test by 38 in VN."}, "notes": ["The spectrum is that of independent particles, without local fields or spin–orbit coupling. The free electrons' damping isn't calculated, but taken as 0.1 eV. The transitions between bands are smeared by 0.1 eV, and their lifetimes, which would smooth peaks and dips, are left out.", "A reflectance is a flat surface's at normal incidence, and the colour is that of its mirror reflection in daylight. They and ε are means over polarisations. The film is free-standing and has that mean ε, and the sunlight is AM1.5G. The sphere is far smaller than the wavelength, and a value for a range is a mean over photon energy. The dip is the lowest clear local minimum from 390 to 750 nm, and its place is only rough.", "r²SCAN puts the filled d bands of Au too high, so any transitions from them begin too low, in a true metal by some tenths of an eV.", "The lowest plasmon is taken as the first energy at which ε₁ rises through zero with an ε₂ under 2, or under 5 if that zero is sharp. The strongest peak of energy loss can lie far higher."], "values": {"unscreened_plasma_energy_of_free_electrons_eV": 4.54, "least_unscreened_plasma_energy_over_polarisations_eV": 2.18, "polarisation_of_plasmon_and_onset": "across c", "lowest_plasmon_eV": 7.96, "interband_onset_eV": null, "reflectance_percent": {"450 nm": 62, "550 nm": 57, "633 nm": 58, "650 nm": 57}, "permittivity_at_633_nm": {"ε1": -7.0, "ε2": 15}, "dip_in_reflectance": {"wavelength_nm": 690, "reflectance_percent": 56}, "interband_ε2": {"0.5 eV": 66, "0.75 eV": 30, "1 eV": 20, "1.25 eV": 22, "1.5 eV": 19, "2 eV": 14, "3 eV": 5.1, "5 eV": 5.7}, "plasmonic_quality_−ε1/ε2_at_633_nm": 0.47, "colour_CIELAB": {"L*": 81, "a*": 1, "b*": -4, "C*": 4}, "sunlight_absorbed_by_an_opaque_piece_percent": 36, "daylight_through_a_10_nm_film_percent": 33, "width_of_hyperbolic_range_eV": 0.0, "absorption_of_a_small_sphere_in_water_um2_per_um3": {"400 to 700 nm": 23, "700 to 1350 nm": 6.4}, "mean_interband_ε2_from_800_to_2500_nm": 28}, "structure": {"cell": {"a": 4.59, "c": 8.099}, "sites": [["Ba", "1a", 0, 0, 0], ["Ca", "1b", 0, 0, 0.5], ["Au", "2d", "1/3", "2/3", 0.2946], ["Zn", "2d", "1/3", "2/3", 0.7033]], "relaxed_in": "r²SCAN", "starting_structure": "a calculated one from the Alexandria database"}, "ground_state": {"method": "r²SCAN", "program": "dft", "energy_above_hull_meV_per_atom": 1, "magnetic_order": "none"}, "notes_on_the_results": {"notes": ["The free electrons' plasma energy is 4.54 eV (5.3 across c and 2.2 along c). The plasmon is given for light polarised across c, where the crystal conducts best. That polarisation's ε₁ first rises through zero at 3.78 eV, but with an ε₂ of 2.2 that is too damped to count as a plasmon. With such a loss a zero counts only if its width is under a fifth of its energy, and this one's width is 1.13 eV. The lowest zero that is sharp, or has little loss, is the plasmon at 7.96 eV. By axis, the lowest plasmons are: 7.96 eV (a zero at 3.78 eV is too damped) across c and 7.58 eV (a zero at 0.31 eV is too damped) along c.", "Up to 8 eV, the mean ε₂ of the transitions between bands has a local peak of 5.7 at 5.0 eV. For light polarised across c, the ε₂ of the transitions between bands is already over 1 at 0.3 eV, the lowest energy that is looked at, so no onset is given. A clear window, in which it stays under 1 just above the plasmon, is looked for only where the plasmon lies under 5 eV.", "At 633 nm, by axis, ε is −9.7 + 18i across c and −1.6 + 9.7i along c. Depending on the polarisation, it reflects 64% across c and 46% along c, a contrast of 19 points by the unrounded values.", "Between 0.5 and 5 eV, a small sphere of it in water absorbs with its most prominent peak at 3.41 eV, where its cross-section for each volume is 160 μm² per μm³ and ε is −3.2 + 1.6i for the polarisation that absorbs most. The sphere's plasmon needs ε₁ near −3.5 and a small ε₂.", "From 2.15 eV to 2.92 eV, ε₁ is negative for one polarisation and positive for another, and that is the widest of several such stretches. But to count as hyperbolic it has to be larger in size than ε₂ in both, and no such range is 0.05 eV wide. Within that stretch it comes nearest at 2.36 eV, where ε is −11 + 11i across c and 1.9 + 9.1i along c."]}, "run_times": {"this_property": ["r²SCAN single point with independent-particle optics (6 atoms, 450 k-points, 94 bands, k·p interpolation between the k-points): 57 s on 4 vCPUs (AMD EPYC)."]}}